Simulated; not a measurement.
{"formula": "TiMnFe", "space_group": "Imma", "property": "plasma frequency and Fermi velocity", "method": {"name": "r²SCAN", "program": "The DFT code and BoltzTraP2 26.3.1", "known_error": "In our tests on 28 metals, its plasma frequencies missed the measured ones by 13% in the median and were mostly too high, most of all in the magnets Fe and FeSn, at 1.7 and 2.6 times the measured."}, "notes": ["BoltzTraP2 interpolated the bands from 428 irreducible k-points. The sums over the Fermi surface are at 300 K, without spin–orbit coupling. The plasma frequency is Drude's, unscreened. All electrons are taken to have one mean free path λ, which isn't calculated. Correlations that make electrons heavier are left out.", "These are the figures of the magnetic order that is given, and can change much with that order.", "The remaining notes are on the crystal's structure and ground state.", "r²SCAN puts the magnetic metals Cr, Fe and Co too low in energy beside many of their compounds, so one that has been made can seem unstable, most of all where that element is among its competing phases.", "r²SCAN can give a metal moments that are too large, or that the real one lacks, and can choose the wrong order."], "values": {"plasma_frequency_eV": 3.76, "rms_fermi_velocity_1e5_m_per_s": 3.34, "resistivity_times_mean_free_path_1e-16_ohm_m2": 12.9, "lowest_plasma_frequency_eV": 3.65, "highest_plasma_frequency_eV": 3.89, "resistivity_times_mean_free_path_along_best_axis_1e-16_ohm_m2": 11.9, "resistivity_times_mean_free_path_along_worst_axis_1e-16_ohm_m2": 13.5, "spin_polarisation_of_current_percent": 49}, "structure": {"cell": {"a": 4.967, "b": 4.763, "c": 6.823}, "sites": [["Ti", "4e", 0, 0.25, 0.6257], ["Mn", "4c", 0.25, 0.25, 0.25], ["Fe", "4a", 0, 0, 0]], "relaxed_in": "r²SCAN", "starting_structure": "a calculated one from the Alexandria database"}, "ground_state": {"method": "r²SCAN", "program": "dft", "energy_above_hull_meV_per_atom": 23, "magnetic_order": "ferrimagnetic"}, "notes_on_the_results": {"notes": ["The plasma frequency is 3.89 eV along b, 3.73 along a and 3.65 along c, with a root mean square of 3.76.", "The resistivity times λ is 11.9 × 10⁻¹⁶ Ω m² along b, 13.4 along a and 13.5 along c, with a harmonic mean of 12.9.", "The mean plasma frequency is 3.24 eV for the majority spin and 1.90 eV for the minority spin, which add in squares. In these sums the two spins have 0.54 and 0.12 states per eV and atom, with root-mean-square velocities of 3.17 and 4.00 × 10⁵ m/s. With one relaxation time, the current's spin polarisation is 49%, in favour of the majority spin."]}, "run_times": {"this_property": ["r²SCAN single point with band energies, 3 runs (6 atoms, 1,152 k-points, spin-polarised): from 17 s (bands at 171 k-points) to 19 s (bands at 428 k-points) on 16 vCPUs (AMD EPYC), summing to 54 s.", "BoltzTraP2, band interpolation and Boltzmann transport, 2 runs (6 atoms, 10 bands): 10 s (171 irreducible k-points) and 12 s (428 irreducible k-points) on 4 vCPUs (AMD EPYC).", "Together these used 16 vCPU-minutes."]}}